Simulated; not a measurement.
{"formula": "Zr3InN", "space_group": "C2/m", "property": "orbital make-up of the electronic states", "method": {"name": "r²SCAN, with Löwdin's projections of the states", "program": "our DFT code", "known_error": "In our tests on 61 crystals, our DFT code and VASP agreed within 0.05 eV on a centre and 1 point on a share nine times in ten, but another choice of orbitals often changes a share by 10 to 60% of itself, and typically moves a centre by 0.1 eV, or by 0.3 for an early metal's d and 0.7 for a metal's p."}, "notes": ["Our DFT code projects the states on free atoms' orbitals, made orthogonal by Löwdin's method, and our own script averages over energy, so counts and shares are approximate.", "A shell's centre is the mean energy of the middle 80% of its filled states, over all its element's atoms, and its marks are the means around their 10% and 90% points. Its count includes its share of the bonds, so a formally empty shell has one too.", "What a shell has below the lowest energy that is counted, as in the 2s bands of N, O and F, is left out, so its count can be short.", "Energies are from the Fermi level, and states are counted down to −12 eV, or −17 for In 5s. A shell may have gaps between its marks, so its centre is a mean and needn't be a level. Weight in a distant band can pull a mark far out, and the centre too.", "Densities of states are of both spins, and are converged to about 5%, except beside narrow peaks and in dips. Those at the Fermi level are averaged over about 0.1 eV, so beside a steep edge they take in its tail.", "The rest of the states lies in shells that aren't named, such as most elements' outer s, or in no orbital, as between the atoms. Most metals' empty p shells aren't projected on, so their neighbours' counts and shares take in part of that weight.", "These states are calculated without spin–orbit coupling, which would split In 5p."], "values": {"filled_shells": {"Zr 4d": {"electrons_per_atom": 2.8, "centre_eV": -2.05, "lower_mark_eV": -5.4, "upper_mark_eV": -0.4}, "In 5s": {"electrons_per_atom": 1.1, "centre_eV": -6.05, "lower_mark_eV": -7.7, "upper_mark_eV": -3.0}, "In 5p": {"electrons_per_atom": 2.4, "centre_eV": -2.34, "lower_mark_eV": -5.3, "upper_mark_eV": -0.7}, "N 2p": {"electrons_per_atom": 4.0, "centre_eV": -5.0, "lower_mark_eV": -5.9, "upper_mark_eV": -3.5}}, "states_at_the_fermi_level_per_eV_per_atom": 0.38, "mean_states_per_eV_per_atom_in_ranges_from_the_fermi_level": {"−1.5 to 0 eV": 0.72, "−0.3 to 0 eV": 0.49, "0 to 0.3 eV": 0.41, "0 to 1.5 eV": 0.63}, "shares_at_the_fermi_level_percent": {"Zr 4d": 82, "In 5p": 8, "N 2p": 3, "In 5s": 1, "the rest": 7}, "states_at_the_fermi_level_per_eV_per_atom_of_its_element": {"Zr 4d": 0.52, "In 5s": 0.021, "In 5p": 0.15, "N 2p": 0.055}}, "structure": {"cell": {"a": 10.627, "b": 4.539, "c": 8.462, "beta": 113.84}, "sites": [["Zr", "4i", 0.1089, 0, 0.1916], ["Zr", "4i", 0.1368, 0, 0.6713], ["Zr", "4i", 0.3541, 0, 0.056], ["In", "4i", 0.3969, 0, 0.5763], ["N", "4i", 0.1211, 0, 0.9299]], "relaxed_in": "r²SCAN", "starting_structure": "a calculated one from the Alexandria database"}, "ground_state": {"method": "r²SCAN", "program": "our DFT code", "energy_above_hull_meV_per_atom": 66, "magnetic_order": "none"}, "notes_on_the_results": {"notes": ["Within 1.5 eV of the Fermi level the density of states, per eV and atom and averaged over about 0.1 eV, is highest (0.97) at −0.95 eV. It stays above half of that from −2.18 to −0.12 eV, which reaches beyond those 1.5 eV. Within 1.5 eV of the Fermi level it is lowest (0.37) at +0.05 eV.", "The remaining notes are on the crystal's structure and ground state.", "The crystal lies 66 meV per atom above another structure of this formula, one built by analogy with a form of Zr₃AlN, in space group Cmcm."]}, "run_times": {"this_property": ["Our DFT code, r²SCAN single point with density of states (10 atoms, 9×9×9 k-mesh, 17×17×17 k-mesh for the density of states): 3.0 min on 16 vCPUs (Intel Xeon)."]}}